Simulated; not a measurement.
{"formula": "Ti4PdZn3", "space_group": "Pmma", "property": "orbital make-up of the electronic states", "method": {"name": "r²SCAN, with Löwdin's projections of the states", "program": "our DFT code", "known_error": "In our tests on 61 crystals, our DFT code and VASP agreed within 0.05 eV on a centre and 1 point on a share nine times in ten, but another choice of orbitals often changes a share by 10 to 60% of itself, and typically moves a centre by 0.1 eV, or by 0.3 for an early metal's d and 0.7 for a metal's p."}, "notes": ["Our DFT code projects the states on free atoms' orbitals, made orthogonal by Löwdin's method, and our own script averages over energy, so counts and shares are approximate.", "A shell's centre is the mean energy of the middle 80% of its filled states, over all its element's atoms, and its marks are the means around their 10% and 90% points. Its count includes its share of the bonds, so a formally empty shell has one too.", "In our tests against measurement (in arXiv:1505.05245 and arXiv:2007.11150), r²SCAN put the d states of Zn and Cd 1.6 to 3.2 eV too high.", "Energies are from the Fermi level, and states are counted down to −12 eV, or −17 for Ti 3d and Zn 3d. A shell may have gaps between its marks, so its centre is a mean and needn't be a level. Weight in a distant band can pull a mark far out, and the centre too.", "Densities of states are of both spins, and are converged to about 5%, except beside narrow peaks and in dips. Those at the Fermi level are averaged over about 0.1 eV, so beside a steep edge they take in its tail.", "The rest of the states lies in shells that aren't named, such as most elements' outer s, or in no orbital, as between the atoms. Most metals' empty p shells aren't projected on, so their neighbours' counts and shares take in part of that weight.", "The remaining notes are on the crystal's structure and ground state.", "r²SCAN can give a metal moments that are too large, or that the real one lacks, and can choose the wrong order."], "structure": {"cell": {"a": 9.048, "b": 5.697, "c": 4.794}, "sites": [["Ti", "4g", 0, 0.2512, 0], ["Ti", "4k", 0.25, 0.2516, 0.3437], ["Pd", "2c", 0, 0, 0.5], ["Zn", "2d", 0, 0.5, 0.5], ["Zn", "2e", 0.25, 0, 0.8353], ["Zn", "2f", 0.25, 0.5, 0.8406]], "relaxed_in": "r²SCAN", "starting_structure": "a calculated one from the Alexandria database"}, "values": {"filled_shells": {"Ti 3d": {"electrons_per_atom": 3.1, "centre_eV": -1.53, "lower_mark_eV": -4.4, "upper_mark_eV": -0.3}, "Pd 4d": {"electrons_per_atom": 9.3, "centre_eV": -3.75, "lower_mark_eV": -4.6, "upper_mark_eV": -2.3}, "Zn 3d": {"electrons_per_atom": 9.9, "centre_eV": -7.28, "lower_mark_eV": -7.6, "upper_mark_eV": -7.0}}, "states_at_the_fermi_level_per_eV_per_atom": 0.65, "mean_states_per_eV_per_atom_in_ranges_from_the_fermi_level": {"−1.5 to 0 eV": 0.85, "−0.3 to 0 eV": 0.66, "0 to 0.3 eV": 0.7, "0 to 1.5 eV": 0.83}, "shares_at_the_fermi_level_percent": {"Ti 3d": 76, "Pd 4d": 5, "Zn 3d": 1, "the rest": 18}, "states_at_the_fermi_level_per_eV_per_atom_of_its_element": {"Ti 3d": 0.98, "Pd 4d": 0.28, "Zn 3d": 0.017}}, "ground_state": {"method": "r²SCAN", "program": "our DFT code", "energy_above_hull_meV_per_atom": 37, "magnetic_order": "antiferromagnetic"}, "notes_on_the_results": {"notes": ["Within 1.5 eV of the Fermi level the density of states, per eV and atom and averaged over about 0.1 eV, is highest (1.07) at +0.90 eV. Within 1.5 eV of the Fermi level it is lowest (0.52) at +0.50 eV."]}, "run_times": {"this_property": ["Our DFT code, r²SCAN single point with density of states (32 atoms, 96 k-points, 672-point k-mesh for the density of states, spin-polarised): 12 min on 16 vCPUs (Intel Xeon)."]}}